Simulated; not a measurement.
{"subject": "Diffusion of one Sn adatom at a B step (with a triangular microfacet) of Os(0001)", "series": ["Adatoms at a B step (with a triangular microfacet) of Os(0001), in which the adatom changes", "Sn adatoms at a B step (with a triangular microfacet) of metals' close-packed faces, in which the substrate's metal changes"], "substrate": "The cell has Os₁₀₈ and one adatom, in 8.19 × 19.40 Å at 90°, and is 24.8 Å high. It was cut from the hcp crystal (a = 2.731 Å in r²SCAN+rVV10, and r²SCAN+rVV10's c/a of 1.578), with close-packed rows along x, and its lowest 54 atoms are held. The slab is the vicinal (1 0 -1 8) face, whose straight steps have no kinks and lie only four or five rows apart. The clean slab was relaxed in each semilocal method, also from one random shake, which found nothing lower by over 0.02 eV. No other reconstruction was tried, whatever the real face does.", "method": {"r²SCAN+rVV10": "Plane-wave PAW in the DFT code, with a cutoff of 570 eV (the middle of a smooth one), 4 × 2 k-points shifted off Γ, Gaussian smearing of 0.15 eV extrapolated to zero, and a dipole correction. Sites and saddles were run without spin, unless a test of each found a lower magnetic state. Each site and saddle is converged to 0.03 eV/Å on DFT's own forces, and each saddle's DFT curvature along its path is negative or nearly zero, unless a doubt says otherwise. Forces had an SCF tolerance of 1e-6 eV an atom, which is looser than the default. Each energy had the default, and the program's search for lower electronic states.", "PBEsol": "Converged in the same way at its own lattice constant (-0.1%), with a cutoff of 420 eV. Its points began at r²SCAN+rVV10's, and it had no search of its own for other sites or paths.", "RPBE": "Converged in the same way at its own lattice constant (+1.2%), with a cutoff of 420 eV. Its points began at r²SCAN+rVV10's, and it had no search of its own for other sites or paths.", "search": "The learned potential PET-MAD-S v1.6.0, corrected to this case's 34 r²SCAN+rVV10 points, proposed the structures. From 19 unlike places it found 7 sites and traced 5 paths between sites, and 3 exchanges with one surface atom, of which DFT followed the lowest if it came within about 0.6 eV of the hops. Every energy here is DFT's, but which sites a saddle joins, and the stability of each point in other directions, rest on that corrected potential. An exchange that DFT didn't follow can still end far below the adatom's lowest site.", "left_out": "The energies have no zero-point or thermal part, and no spin–orbit coupling. The cell is neutral, and the surface has no defects but those named."}, "known_errors": ["Against 5 measured barriers along steps, r²SCAN+rVV10's median error is 35% (0.27 eV), and against 10 measured Ehrlich–Schwoebel barriers it is 0.15 eV (120% of their mean size), with 0.68 eV the worst. PBEsol's are 39% and 136%, and RPBE's 30% and 98%. Always guessing the median measured value would err by 18% and 0.05 eV (44%), so both miss our marks. It was noticed afterwards that one measured descent probably counts from a trap at the step's brink. Counted so, r²SCAN+rVV10's median error falls to 0.10 eV (85%), which still misses. Real steps have kinks, at which descent can be easier. On flat faces, mostly of metals, r²SCAN+rVV10's barriers have a median error of 26% against 87 measurements, which misses our mark of 20%.", "Against 26 measured adsorption energies of metal atoms, nearly all on metals, r²SCAN+rVV10's median error is 26% (0.53 eV; always guessing the measured median gives 15%), and it binds too strongly in 21. That misses our mark of 10%.", "A harder search from other starts, begun on another potential, was made for 7 random cases of this sort (1 slower one had not ended, and may do worse). It changed none of 27 barriers by over 0.03 eV, and 1 more had a value in only one of the searches. Rearranged structures are only met by chance, and it met one over 0.1 eV below the usual search's lowest in none of those cases.", "In 4 random cases at steps, one more layer with a finer k-mesh and more vacuum changed barriers by a mean of 0.02 eV (4% of their mean size) and at most 0.05 eV, and adsorption energies by a mean of 0.01 eV (1% or less of their mean size) and at most 0.01 eV. It changed one case's Ehrlich–Schwoebel barriers by more, from +0.09 to -0.06 eV by a hop, and from -0.07 to -0.16 by exchange. Wider terraces weren't tried. "], "meanings": "An adsorption energy is from the clean slab and the free atom, and is negative where the atom binds. The terrace's hop runs along the step, between the first and second rows behind the edge's own. A barrier for descending counts from the lowest site at the brink, or from the terrace's if the brink has none. An Ehrlich–Schwoebel barrier is the descent's saddle less that of the terrace's hop. In an exchange the adatom takes the place of an atom of the edge, and pushes it out to the step's foot. Exchange on the terrace and along the foot isn't covered, though on some (100) faces it is the terrace's easier move.", "energies_eV": {"barrier for hopping on the terrace": {"r²SCAN+rVV10": 0.161, "PBEsol": 0.149, "RPBE": 0.12}, "barrier for hopping along the step's foot": {"r²SCAN+rVV10": 0.336, "PBEsol": 0.354, "RPBE": 0.27}, "barrier for descending by a hop": {"r²SCAN+rVV10": 0.331, "PBEsol": 0.365, "RPBE": 0.321}, "Ehrlich–Schwoebel barrier, by a hop": {"r²SCAN+rVV10": 0.308, "PBEsol": 0.316, "RPBE": 0.271}, "energy at the step's foot, from the terrace": {"r²SCAN+rVV10": -0.663, "PBEsol": -0.714, "RPBE": -0.505}, "adsorption energy at the step's foot": {"r²SCAN+rVV10": -5.372, "PBEsol": -5.478, "RPBE": -4.39}}, "agreement_between_methods": ["The barrier for hopping along the step's foot spans 0.084 eV among these 3 methods, or 26% of their mean size.", "The adsorption energy at the step's foot spans 1.088 eV among these 3 methods, or 21% of their mean size.", "They agree on the sign of each energy that more than one of them gives."], "rates_per_second": {"about": "At 25, 100, 250 and 400 °C, for crossing one copy of that saddle from the site that its barrier counts from, by transition-state theory with no tunnelling or recrossing. Every method takes r²SCAN+rVV10's prefactors, which treat the adatom alone, on a held slab, as a quantum harmonic oscillator. The prefactors haven't been checked against measurements, and an error of 0.1 eV in a barrier changes a rate 49-fold at 25 °C and 5.6-fold at 400 °C.", "hopping on the terrace": {"prefactor": "1.4e12, 1.4e12, 1.4e12, 1.4e12 (from vibrations of 1.7, 1.9 and 4.5 THz at the site, and 2.3 and 4.6 THz across the saddle)", "note": "The barrier is under 3 kT from 250 °C in RPBE, and from 400 °C in r²SCAN+rVV10 and PBEsol. The motion is then no longer by separate hops, and the rate is only a scale.", "r²SCAN+rVV10": "2.7e9, 9.6e9, 4.0e10, 9.0e10", "PBEsol": "4.4e9, 1.4e10, 5.3e10, 1.1e11", "RPBE": "1.3e10, 3.4e10, 1.0e11, 1.8e11", "fastest_over_slowest": "4.9, 3.6, 2.5, 2"}, "hopping along the step's foot": {"prefactor": "1.5e12, 1.5e12, 1.5e12, 1.5e12 (from vibrations of 2.1, 3.1 and 4.0 THz at the site, and 3.9 and 4.5 THz across the saddle)", "r²SCAN+rVV10": "3.1e6, 4.3e7, 8.7e8, 4.6e9", "PBEsol": "1.5e6, 2.5e7, 5.8e8, 3.4e9", "RPBE": "4.1e7, 3.4e8, 3.8e9, 1.4e10", "fastest_over_slowest": "26, 14, 6.4, 4.3"}, "descending by a hop": {"prefactor": "1.0e12, 1.0e12, 1.0e12, 1.0e12 (from vibrations of 1.4, 2.1 and 4.6 THz at the site, and 2.9 and 4.8 THz across the saddle)", "r²SCAN+rVV10": "2.5e6, 3.4e7, 6.5e8, 3.3e9", "PBEsol": "6.7e5, 1.2e7, 3.0e8, 1.9e9", "RPBE": "3.7e6, 4.6e7, 8.1e8, 4.0e9", "fastest_over_slowest": "5.5, 3.9, 2.7, 2.1"}}, "sites_and_saddles_in_r²SCAN+rVV10": {"terrace site": {"nearest_neighbours_A": "2 Os at 2.74, 1 Os at 2.78", "distance_beyond_the_edge's_row_A": -3.85, "height_over_the_edge's_row_A": 2.26, "most_displaced_atom_of_the_slab": "Os, by 0.07 Å", "adatom's_Bader_charge_e": 0.47, "adatom's_Hirshfeld_moment_muB": 0.0, "change_in_the_work_function_eV": -0.15, "atoms_around_the_adatom_A": "Sn 0.00 0.00 0.00; Os -1.42 -0.28 -2.33; Os 1.42 -0.28 -2.33; Os 0.00 2.13 -1.79; Os 0.00 -2.54 -2.88; Os 2.74 2.09 -1.84; Os -2.74 2.09 -1.84"}, "saddle on the terrace": {"energy_over_the_terrace_site_eV": 0.161, "nearest_neighbours_A": "1 Os at 2.69, 1 Os at 2.72, 1 Os at 3.14", "distance_beyond_the_edge's_row_A": -3.32, "height_over_the_edge's_row_A": 2.34, "most_displaced_atom_of_the_slab": "Os, by 0.05 Å", "adatom's_Bader_charge_e": 0.48, "adatom's_Hirshfeld_moment_muB": 0.0, "change_in_the_work_function_eV": -0.18, "adatom's_rough_share_of_the_motion_along_the_path": 0.99, "atoms_around_the_adatom_A": "Sn 0.00 0.00 0.00; Os 0.50 -0.78 -2.52; Os -0.91 1.62 -2.00; Os 1.83 1.58 -2.01; Os -2.27 -0.75 -2.53; Os 0.47 3.78 -1.55; Os 3.22 -0.75 -2.54"}, "site at the brink": {"energy_over_the_terrace_site_eV": 0.137, "nearest_neighbours_A": "2 Os at 2.71, 1 Os at 2.82", "distance_beyond_the_edge's_row_A": -0.54, "height_over_the_edge's_row_A": 2.28, "most_displaced_atom_of_the_slab": "Os, by 0.05 Å", "adatom's_Bader_charge_e": 0.4, "adatom's_Hirshfeld_moment_muB": 0.0, "change_in_the_work_function_eV": -0.09, "atoms_around_the_adatom_A": "Sn 0.00 0.00 0.00; Os 1.40 1.04 -2.07; Os -1.40 1.04 -2.07; Os 0.00 -1.16 -2.57; Os 2.75 -1.15 -2.60; Os -2.75 -1.15 -2.60"}, "saddle of the descent by a hop": {"energy_over_the_terrace_site_eV": 0.468, "nearest_neighbours_A": "2 Os at 2.63", "distance_beyond_the_edge's_row_A": 1.38, "height_over_the_edge's_row_A": 1.75, "most_displaced_atom_of_the_slab": "Os, by 0.12 Å", "adatom's_Bader_charge_e": 0.4, "adatom's_Hirshfeld_moment_muB": 0.0, "change_in_the_work_function_eV": -0.11, "adatom's_rough_share_of_the_motion_along_the_path": 1.0, "atoms_around_the_adatom_A": "Sn 0.00 0.00 0.00; Os 1.47 -0.93 -1.97; Os -1.47 -0.93 -1.97; Os 0.00 0.45 -3.76; Os 0.00 -3.13 -2.49; Os 1.37 2.73 -3.35; Os -1.37 2.73 -3.35"}, "site at the step's foot": {"energy_over_the_terrace_site_eV": -0.663, "nearest_neighbours_A": "1 Os at 2.79, 2 Os at 2.84, 2 Os at 2.86", "distance_beyond_the_edge's_row_A": 2.51, "height_over_the_edge's_row_A": 0.24, "most_displaced_atom_of_the_slab": "Os, by 0.08 Å", "adatom's_Bader_charge_e": 0.39, "adatom's_Hirshfeld_moment_muB": 0.0, "change_in_the_work_function_eV": -0.01, "atoms_around_the_adatom_A": "Sn 0.00 0.00 0.00; Os 0.00 -1.03 -2.60; Os -1.39 1.30 -2.10; Os 1.39 1.30 -2.10; Os 1.38 -2.39 -0.76; Os -1.38 -2.39 -0.76; Os 2.74 -0.99 -2.55; Os -2.74 -0.99 -2.55; Os 0.00 3.65 -1.62"}, "saddle along the step's foot": {"energy_over_the_terrace_site_eV": -0.328, "nearest_neighbours_A": "1 Os at 2.62, 1 Os at 2.63, 1 Os at 3.10, 1 Os at 3.11", "distance_beyond_the_edge's_row_A": 2.51, "height_over_the_edge's_row_A": 0.35, "most_displaced_atom_of_the_slab": "Os, by 0.14 Å", "adatom's_Bader_charge_e": 0.51, "adatom's_Hirshfeld_moment_muB": 0.0, "change_in_the_work_function_eV": -0.08, "adatom's_rough_share_of_the_motion_along_the_path": 0.99, "atoms_around_the_adatom_A": "Sn 0.00 0.00 0.00; Os 0.00 1.37 -2.23; Os 0.00 -2.50 -0.83; Os 1.36 -0.97 -2.62; Os -1.36 -0.97 -2.62; Os 2.74 -2.39 -0.88; Os -2.74 -2.39 -0.88; Os 2.75 1.32 -2.24; Os -2.75 1.32 -2.24"}}, "clean_surface": {"work_function_eV": {"r²SCAN+rVV10": 5.12, "PBEsol": 5.12, "RPBE": 4.86}}, "free_atom": {"moment_muB": {"r²SCAN+rVV10": 2.0, "PBEsol": 2.0, "RPBE": 2.0}, "has_fractional_occupations_in": ["PBEsol"]}, "run_times": ["r²SCAN+rVV10 relaxation of a bulk metal in the DFT code (2 atoms): 18 s on 8 vCPUs (AMD EPYC).", "r²SCAN+rVV10 relaxation of a clean slab (108 atoms): 79 s on one H100.", "search for sites and paths on the learned potential PET-MAD-S v1.6.0 (109 atoms): 300 s on 8 vCPUs (Intel Xeon).", "r²SCAN+rVV10 single points that steer the search in the DFT code, 4 runs (109 atoms): 13 to 33 s each on one H100.", "search for sites and paths on the learned potential PET-MAD-S v1.6.0, corrected to the DFT points so far, 4 runs (109 atoms): 252 to 836 s each on 8 vCPUs (AMD EPYC, Intel Xeon).", "r²SCAN+rVV10 points that settle a minimum, and its search for lower states, in the DFT code, 4 runs (109 atoms): 89 to 123 s each on one H100.", "r²SCAN+rVV10 points that settle a saddle, and its search for lower states, in the DFT code, 3 runs (109 atoms): 100 to 109 s each on one H100.", "r²SCAN+rVV10 single point of a clean slab, with the search for lower states, in the DFT code (108 atoms): 69 s on one H100.", "r²SCAN+rVV10 states of a free atom in the DFT code (1 atoms): 113 s on 8 vCPUs (AMD EPYC).", "r²SCAN+rVV10 single points for the adatom's vibrations in the DFT code, 6 runs (109 atoms): 34 to 47 s each on one H100.", "PBEsol relaxation of a bulk metal in the DFT code (2 atoms): 9 s on 8 vCPUs (AMD EPYC).", "PBEsol relaxation of a clean slab, 2 runs (108 atoms): 11 to 28 s each on one H100.", "PBEsol single point of a clean slab, with the search for lower states, in the DFT code (108 atoms): 27 s on one H100.", "PBEsol states of a free atom in the DFT code (1 atoms): 70 s on 8 vCPUs (AMD EPYC).", "PBEsol points that settle a minimum, and its search for lower states, in the DFT code, 3 runs (109 atoms): 35 to 39 s each on one H100.", "PBEsol points that settle a saddle, and its search for lower states, in the DFT code, 3 runs (109 atoms): 38 to 42 s each on one H100.", "RPBE relaxation of a bulk metal in the DFT code (2 atoms): 9 s on 8 vCPUs (AMD EPYC).", "RPBE relaxation of a clean slab, 2 runs (108 atoms): 10 to 28 s each on one H100.", "RPBE single point of a clean slab, with the search for lower states, in the DFT code (108 atoms): 32 s on one H100.", "RPBE states of a free atom in the DFT code (1 atoms): 39 s on 8 vCPUs (AMD EPYC).", "RPBE points that settle a minimum, and its search for lower states, in the DFT code, 3 runs (109 atoms): 33 to 39 s each on one H100.", "RPBE points that settle a saddle, and its search for lower states, in the DFT code, 3 runs (109 atoms): 42 to 46 s each on one H100."]}